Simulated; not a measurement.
{"formula": "SrCu5Zn7", "space_group": "Imm2", "property": "orbital make-up of the electronic states", "method": {"name": "r²SCAN, with Löwdin's projections of the states", "program": "our DFT code", "known_error": "In our tests on 61 crystals, our DFT code and VASP agreed within 0.05 eV on a centre and 1 point on a share nine times in ten, but another choice of orbitals often changes a share by 10 to 60% of itself, and typically moves a centre by 0.1 eV, or by 0.3 for an early metal's d and 0.7 for a metal's p."}, "notes": ["Our DFT code projects the states on free atoms' orbitals, made orthogonal by Löwdin's method, and our own script averages over energy, so counts and shares are approximate.", "A shell's centre is the mean energy of the middle 80% of its filled states, over all its element's atoms, and its marks are the means around their 10% and 90% points. Its count includes its share of the bonds, so a formally empty shell has one too.", "In our tests against measurement (in arXiv:1505.05245 and arXiv:2007.11150), r²SCAN put the d states of Zn and Cd 1.6 to 3.2 eV too high.", "Energies are from the Fermi level, and states are counted down to −12 eV, or −17 for Zn 3d. A shell may have gaps between its marks, so its centre is a mean and needn't be a level. Weight in a distant band can pull a mark far out, and the centre too.", "Densities of states are of both spins, and are converged to about 5%, except beside narrow peaks and in dips. Those at the Fermi level are averaged over about 0.1 eV, so beside a steep edge they take in its tail.", "The empty d shell of Sr is projected on for the shares, and not for the counts.", "The d shell of Sr is wide enough to take in part of the neighbours' states, so its weight at the Fermi level can be too high."], "caution": "Some of these results are doubtful; see the notes after them.", "structure": {"cell": {"a": 4.881, "b": 8.882, "c": 8.816}, "sites": [["Sr", "2a", 0, 0, 0], ["Cu", "2b", 0, 0.5, 0.2684], ["Cu", "8e", 0.25, 0.2499, 0.2556], ["Zn", "2a", 0, 0, 0.3559], ["Zn", "2a", 0, 0, 0.6527], ["Zn", "2b", 0, 0.5, 0.7397], ["Zn", "4d", 0, 0.2713, 0.5038], ["Zn", "4d", 0, 0.3535, 0.011]], "relaxed_in": "r²SCAN", "starting_structure": "a calculated one from the Alexandria database"}, "values": {"filled_shells": {"Cu 3d": {"electrons_per_atom": 9.8, "centre_eV": -3.29, "lower_mark_eV": -4.4, "upper_mark_eV": -2.4}, "Zn 3d": {"electrons_per_atom": 10.0, "centre_eV": -7.63, "lower_mark_eV": -8.1, "upper_mark_eV": -7.2}}, "states_at_the_fermi_level_per_eV_per_atom": 0.37, "mean_states_per_eV_per_atom_in_ranges_from_the_fermi_level": {"−1.5 to 0 eV": 0.33, "−0.3 to 0 eV": 0.34, "0 to 0.3 eV": 0.4, "0 to 1.5 eV": 0.3}, "shares_at_the_fermi_level_percent": {"Sr 4d": 19, "Cu 3d": 10, "Zn 3d": 1, "the rest": 70}, "states_at_the_fermi_level_per_eV_per_atom_of_its_element": {"Sr 4d": 0.92, "Cu 3d": 0.095, "Zn 3d": 0.007}}, "ground_state": {"method": "r²SCAN", "program": "our DFT code", "energy_above_hull_meV_per_atom": 50, "magnetic_order": "none"}, "notes_on_the_results": {"notes": ["Within 1.5 eV of the Fermi level the density of states, per eV and atom and averaged over about 0.1 eV, is highest (0.40) at +0.15 eV. Within 1.5 eV of the Fermi level it is lowest (0.20) at +1.40 eV.", "The rest of the states lies in shells that aren't named, such as most elements' outer s, or in no orbital, as between the atoms. At the Fermi level it is so large that the named shells are a poor description. Most metals' empty p shells aren't projected on, so their neighbours' counts and shares take in part of that weight."]}, "run_times": {"this_property": ["Our DFT code, r²SCAN single point with density of states, 2 runs (13 atoms, 8×8×8 k-mesh, 15×15×15 k-mesh for the density of states): 2.4 to 2.9 min each on 16 vCPUs (AMD EPYC).", "Of these, the runs added for the analysis of the shells (methods run: r²SCAN) used 46 vCPU-minutes.", "Of these, the runs added for the analysis of the Fermi level (methods run: r²SCAN) used 38 vCPU-minutes.", "A calculation may also rest on runs that weren't added for it."]}}